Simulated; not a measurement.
{"formula": "Ca2Pt7AlSi3", "space_group": "I-4m2", "property": "Bader charges", "method": {"name": "r²SCAN, with Bader's analysis of the density", "program": "our DFT code", "known_error": "In our tests on over 100 crystals, our DFT code's and VASP's mean charges of an element differed by 0.01 e in the median, and by about 0.3 e at most, in perchlorates, where our DFT code's match a calculation with all the electrons."}, "notes": ["Sites are numbered by element in the order of the structure's list, and are given only where an element's atoms differ by 0.05 e or more.", "A Bader charge is not an oxidation state: in a salt it's usually smaller, and in an alloy it also counts how the atoms share the space.", "Our own script averages the atoms' charges, and gives any maximum of the density on a bond between two like atoms of a non-metal or metalloid to those atoms.", "Electrons between the atoms, as in an electride, count as an atom's unless the density has a maximum there.", "The values leave out spin–orbit coupling."], "structure": {"cell": {"a": 4.015, "c": 27.534}, "sites": [["Ca", "4e", 0, 0, 0.3371], ["Pt", "2a", 0, 0, 0], ["Pt", "4e", 0, 0, 0.2057], ["Pt", "4f", 0, 0.5, 0.0709], ["Pt", "4f", 0, 0.5, 0.5708], ["Al", "2b", 0, 0, 0.5], ["Si", "2c", 0, 0.5, 0.25], ["Si", "4e", 0, 0, 0.1193]], "relaxed_in": "r²SCAN", "starting_structure": "a calculated one, made by putting other elements into a structure from the Materials Project or the Crystallography Open Database and relaxing it with the learned potential PET-OMat"}, "values": {"mean_charges_e": {"Ca": 1.44, "Pt": -1.23, "Al": 2.03, "Si": 1.23}, "charges_of_unlike_sites_e": {"Pt1": -0.76, "Pt2": -1.78, "Pt3": -1.06, "Pt4": -1.07}, "mean_basin_volumes_Å3": {"Ca": 12.4, "Pt": 22.6, "Al": 6.1, "Si": 10.9}}, "ground_state": {"method": "r²SCAN", "program": "our DFT code", "energy_above_hull_meV_per_atom": 44, "magnetic_order": "none"}, "run_times": {"this_property": ["Our DFT code, r²SCAN single point with Bader charges (13 atoms, 400 k-points): 54 s on 4 vCPUs (AMD EPYC)."]}}